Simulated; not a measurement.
{"material": "amorphous SiO₂/largely crystalline HfO₂ with an oxide layer of 75% Dy and 25% Tl", "family": "dipole layers between amorphous silica and largely crystalline hafnia", "design": {"dopant": "Tl", "codopant": "Dy", "share": 75}, "added_cations_1e14_per_cm2": {"Dy": 5.44, "Tl": 1.81}, "method": "Learned potentials made this structure. NEP89 quenched the two films, and PET-MAD relaxed them, and then, with every mass set to 25 u, melted the middle of the stack at 5000 K, held it at 3200 K for 4.5 ps, cooled it to 1400 K in 9 ps and then to 100 K, and relaxed it. r²SCAN in our DFT code at 500 eV (PAW, Γ point, dipole correction) then relaxed it for up to 12 steps, towards 0.12 eV/Å. Atoms tagged 0 stayed where the potentials put them, and those tagged 2 moved as one body. The undoped stacks' and crystalline oxides' values were calculated beforehand in our DFT code, with the same PAW files. A threshold shift is the vacuum step of a blank, which is the same stack with a layer of HfO₂, less this stack's. The learned potential is poor for open 4f shells, so it melted Y in place of Dy, and only the DFT relaxation tells the two apart. There Dy is trivalent, with its 4f electrons held in the core, so their levels are left out of the gap.", "check_against_measurements": "This method missed its check: for six elements, differences between mean shifts were 0.32 V off, where 0.25 was allowed and predicting no change gives 0.44. That supports a large change's direction, and not its size. The other quantities are unchecked. Measured with Dy alone, in other stacks: about −0.25 V from a 1 nm cap, of which an unknown share reached the interface (Van Elshocht et al., Journal of Vacuum Science and Technology B 27, 209, 2009). No measured shift was compared for Tl.", "limits": "There is no silicon channel, gate metal or fixed charge, and the layer was put at the interface by hand. The potentials have no explicit long-range electrostatics. PET-MAD's energies favour large dipoles more than r²SCAN's do, so it probably exaggerates differences between layers. The slab's free faces can set its gap. The melt's height is fixed by an assumed volume for each oxide, which the added thickness mostly repeats.", "note": "This is one small glass. Its step scatters from glass to glass by 0.6 to 1.2 V, depending on the layer, so only the mean of many is a prediction. A state's shares are as our DFT code divides it among the atoms, and another division would give other shares.", "caution": "Some of these results are doubtful; see the notes after them.", "zero_of_the_shifts": "The blank only adds HfO₂ to HfO₂, which should shift nothing, yet its vacuum step lies 0.26 ± 0.05 V from that of the stack with no layer, for an unknown cause. So the zero of these shifts is unsure by about that much, and those from the blank were mostly more negative than the measured ones.", "threshold_shift_of_all_cells_V": {"mean": -0.504, "standard_error": 0.078, "cells": 124, "mean_from_the_stack_with_no_layer": -0.222}, "r2SCAN": {"vacuum_step_hafnia_less_silica_eV": -1.666, "slab_gap_eV": 3.951, "highest_filled_state_shares": {"Si": 0.01, "O": 0.92, "Hf": 0.04, "Dy": 0.01, "Tl": 0.03}, "lowest_empty_state_shares": {"Si": 0.0, "O": 0.4, "Hf": 0.54, "Dy": 0.02, "Tl": 0.03}, "threshold_shift_V": 0.273, "largest_force_left_eV_per_angstrom": 0.815, "dopants": {"Dy": {"effective_coordination_number": 5.27, "oxygen_bond_angstrom": 2.261, "share_of_its_oxygens_on_Si": 0.54, "share_of_its_oxygens_on_Hf": 0.5}, "Tl": {"effective_coordination_number": 4.56, "oxygen_bond_angstrom": 2.73, "share_of_its_oxygens_on_Si": 0.7, "share_of_its_oxygens_on_Hf": 0.5}}, "Si_O_Si_bridges": 41, "oxygens_on_one_Si": 14, "O_O_bonds": 0}, "structure_from_the_learned_potentials": {"cell_angstrom": [10.5, 10.5, 29.0], "elements": "Si O O O O O O O O O Si Si O Si O O O O O Si O O Si Si Si O O Si O O O O O Si Si Si Si O O O Si O Si O O Si O Si O O O O O O O Si Si O O Si O Si Si O O Si O O O O O Si Hf Hf O Hf Hf O O O Hf O Hf O O O O O O O O O O O Hf Hf O O O O O O O O O O O Hf O O O Hf O Hf Hf O Hf O O Hf O Hf Hf O O Hf O O Hf O O Hf Hf O Hf O O O Hf O Hf O O Hf O O O O Dy O O Dy Tl O Dy Dy O Dy Tl O Dy O", "tags": "010010000000111110100001100110100011110101010110101010110010011000011110111212122212222222211122112221121221121212111212122211122111212111121221111111111111111111", "positions_angstrom": [[1.001, 0.464, 6.165], [0.726, 9.088, 9.868], [0.733, 9.462, 5.538], [10.414, 1.648, 5.823], [1.21, 7.628, 12.143], [9.079, 9.995, 8.502], [3.467, 5.588, 7.377], [7.79, 6.24, 5.177], [2.524, 7.428, 5.552], [0.857, 7.606, 7.49], [3.625, 1.691, 6.628], [9.263, 5.832, 5.759], [8.631, 1.722, 12.613], [0.658, 9.022, 11.51], [9.442, 2.703, 14.904], [3.868, 5.298, 15.927], [8.059, 6.412, 11.441], [1.061, 4.887, 7.726], [1.101, 8.114, 14.799], [0.24, 6.236, 8.119], [2.949, 3.075, 7.115], [9.174, 3.035, 7.856], [0.988, 7.881, 5.887], [8.277, 3.008, 11.659], [3.728, 3.084, 10.587], [4.939, 6.402, 5.228], [7.831, 2.153, 5.799], [1.258, 1.279, 11.526], [10.282, 6.181, 9.71], [4.55, 7.909, 7.309], [4.804, 2.005, 9.941], [6.599, 3.22, 7.856], [0.977, 0.293, 7.771], [2.572, 4.368, 7.989], [9.825, 1.613, 13.773], [0.106, 10.375, 9.08], [9.007, 5.48, 10.516], [7.278, 9.119, 10.374], [10.41, 6.859, 5.167], [5.753, 8.034, 12.132], [3.802, 6.824, 6.344], [7.9, 2.431, 10.152], [9.294, 2.764, 6.233], [7.955, 4.896, 9.396], [5.089, 1.95, 5.961], [5.723, 8.597, 10.643], [2.967, 4.042, 9.499], [7.906, 3.385, 8.834], [2.593, 2.105, 11.203], [3.947, 0.714, 7.862], [1.65, 10.256, 12.051], [9.305, 6.053, 7.384], [0.297, 1.09, 10.194], [6.349, 5.993, 7.339], [9.663, 6.935, 13.798], [5.453, 5.291, 15.546], [7.565, 9.588, 8.833], [6.233, 4.165, 5.402], [9.67, 9.316, 11.969], [6.339, 5.727, 5.732], [6.504, 0.295, 8.607], [4.978, 0.601, 9.131], [0.763, 7.003, 13.597], [2.498, 0.951, 5.717], [7.126, 8.416, 7.814], [6.422, 2.822, 6.269], [9.533, 4.225, 5.507], [9.469, 4.138, 11.361], [5.556, 7.272, 9.649], [4.409, 4.067, 11.644], [4.726, 9.806, 10.147], [5.906, 7.376, 8.044], [1.732, 2.936, 19.62], [8.922, 2.866, 19.694], [5.491, 9.146, 17.95], [8.851, 7.043, 23.404], [5.357, 8.113, 19.755], [1.848, 8.298, 21.82], [3.422, 9.279, 19.801], [1.851, 0.323, 22.015], [3.6, 9.71, 22.304], [5.35, 8.298, 21.822], [7.243, 5.425, 18.369], [0.103, 5.894, 23.828], [3.6, 3.087, 23.775], [8.85, 5.571, 22.018], [0.1, 8.333, 23.777], [5.349, 3.047, 21.818], [7.096, 3.086, 23.774], [7.1, 8.336, 23.779], [3.602, 0.647, 23.828], [3.522, 8.3, 15.827], [3.61, 3.67, 20.057], [6.803, 0.859, 16.576], [3.6, 4.458, 22.304], [0.1, 9.708, 22.306], [2.023, 6.777, 18.022], [6.194, 6.241, 16.759], [0.101, 3.085, 23.773], [7.099, 0.646, 23.833], [1.851, 3.048, 21.819], [7.065, 9.429, 20.18], [0.078, 4.257, 20.165], [3.601, 5.896, 23.831], [3.918, 6.743, 20.001], [8.849, 8.298, 21.822], [5.352, 0.322, 22.014], [0.038, 0.222, 18.548], [6.1, 3.799, 17.96], [5.349, 5.572, 22.015], [10.27, 0.248, 14.504], [7.1, 9.708, 22.308], [8.764, 9.415, 18.125], [1.852, 7.043, 23.402], [5.5, 2.96, 19.65], [0.305, 6.132, 16.336], [7.102, 0.255, 18.394], [8.849, 0.322, 22.019], [2.055, 1.108, 18.669], [5.351, 1.793, 23.402], [6.987, 6.934, 19.683], [8.85, 1.794, 23.404], [5.35, 7.043, 23.404], [7.099, 5.897, 23.828], [7.209, 1.727, 19.844], [2.379, 6.669, 15.954], [8.958, 1.483, 18.047], [0.101, 0.646, 23.829], [1.851, 1.795, 23.402], [8.86, 6.779, 17.973], [0.015, 9.466, 20.111], [2.17, 7.599, 19.82], [7.099, 4.459, 22.303], [0.05, 1.727, 20.006], [0.101, 4.459, 22.303], [3.43, 0.584, 16.157], [7.171, 4.295, 20.19], [0.156, 6.918, 19.811], [8.89, 8.068, 19.661], [1.853, 5.573, 22.012], [0.168, 5.536, 18.226], [3.596, 8.337, 23.774], [8.849, 3.048, 21.82], [3.646, 0.058, 17.978], [8.861, 4.189, 18.026], [7.709, 8.534, 14.989], [6.21, 3.901, 15.275], [1.36, 3.918, 17.958], [1.817, 10.109, 15.126], [7.043, 3.788, 12.326], [0.858, 9.654, 17.058], [9.597, 8.056, 16.029], [5.422, 2.22, 13.511], [0.622, 2.042, 12.812], [7.806, 2.726, 16.315], [5.9, 5.612, 12.126], [5.661, 6.289, 14.253], [5.738, 8.255, 15.79], [1.645, 3.452, 15.268], [5.004, 1.186, 18.8], [8.132, 8.185, 12.798], [1.79, 5.849, 14.069]]}, "structure_after_r2SCAN": {"cell_angstrom": [10.5, 10.5, 29.0], "elements": "Si O O O O O O O O O Si Si O Si O O O O O Si O O Si Si Si O O Si O O O O O Si Si Si Si O O O Si O Si O O Si O Si O O O O O O O Si Si O O Si O Si Si O O Si O O O O O Si Hf Hf O Hf Hf O O O Hf O Hf O O O O O O O O O O O Hf Hf O O O O O O O O O O O Hf O O O Hf O Hf Hf O Hf O O Hf O Hf Hf O O Hf O O Hf O O Hf Hf O Hf O O O Hf O Hf O O Hf O O O O Dy O O Dy Tl O Dy Dy O Dy Tl O Dy O", "tags": "010010000000111110100001100110100011110101010110101010110010011000011110111212122212222222211122112221121221121212111212122211122111212111121221111111111111111111", "positions_angstrom": [[1.001, 0.464, 6.165], [0.765, 9.051, 9.737], [0.733, 9.462, 5.538], [10.414, 1.648, 5.823], [1.104, 7.468, 11.862], [9.079, 9.995, 8.502], [3.467, 5.588, 7.377], [7.79, 6.24, 5.177], [2.524, 7.428, 5.552], [0.857, 7.606, 7.49], [3.625, 1.691, 6.628], [9.263, 5.832, 5.759], [8.866, 1.638, 12.525], [0.737, 8.956, 11.355], [9.721, 2.931, 14.632], [3.743, 5.522, 15.79], [8.01, 6.34, 11.427], [1.061, 4.887, 7.726], [1.038, 8.354, 14.307], [0.24, 6.236, 8.119], [2.949, 3.075, 7.115], [9.174, 3.035, 7.856], [0.988, 7.881, 5.887], [8.405, 2.94, 11.629], [3.783, 3.104, 10.575], [4.939, 6.402, 5.228], [7.831, 2.153, 5.799], [1.425, 1.132, 11.489], [10.252, 6.191, 9.7], [4.55, 7.909, 7.309], [4.845, 2.041, 9.9], [6.599, 3.22, 7.856], [0.977, 0.293, 7.771], [2.572, 4.368, 7.989], [9.942, 1.602, 13.768], [0.112, 10.368, 9.056], [9.004, 5.454, 10.497], [7.253, 9.122, 10.359], [10.41, 6.859, 5.167], [5.73, 8.189, 12.131], [3.802, 6.824, 6.344], [7.959, 2.398, 10.136], [9.294, 2.764, 6.233], [7.942, 4.883, 9.394], [5.089, 1.95, 5.961], [5.647, 8.622, 10.619], [2.962, 4.024, 9.503], [7.906, 3.385, 8.834], [2.674, 2.083, 11.218], [3.947, 0.714, 7.862], [1.856, 10.082, 11.916], [9.305, 6.053, 7.384], [0.392, 1.042, 10.214], [6.349, 5.993, 7.339], [9.505, 7.084, 13.556], [5.283, 5.699, 15.356], [7.565, 9.588, 8.833], [6.233, 4.165, 5.402], [9.812, 9.418, 11.879], [6.339, 5.727, 5.732], [6.504, 0.295, 8.607], [4.985, 0.63, 9.113], [0.603, 7.043, 13.365], [2.498, 0.951, 5.717], [7.126, 8.416, 7.814], [6.422, 2.822, 6.269], [9.533, 4.225, 5.507], [9.546, 4.117, 11.307], [5.534, 7.309, 9.636], [4.485, 4.082, 11.614], [4.69, 9.847, 10.118], [5.906, 7.376, 8.044], [1.788, 3.694, 18.94], [8.949, 3.498, 19.041], [5.485, 9.798, 17.25], [8.885, 7.753, 22.726], [5.308, 8.837, 19.097], [1.881, 9.007, 21.141], [3.552, 10.23, 19.331], [1.884, 1.033, 21.336], [3.634, 10.419, 21.625], [5.384, 9.007, 21.143], [7.239, 6.115, 17.852], [0.137, 6.603, 23.149], [3.634, 3.796, 23.096], [8.884, 6.281, 21.34], [0.134, 9.043, 23.098], [5.382, 3.757, 21.14], [7.13, 3.795, 23.096], [7.133, 9.046, 23.101], [3.635, 1.356, 23.15], [3.356, 8.568, 15.288], [3.66, 4.39, 19.371], [6.878, 1.648, 15.868], [3.634, 5.168, 21.625], [0.134, 10.418, 21.628], [1.946, 7.258, 17.558], [6.015, 6.844, 16.393], [0.135, 3.795, 23.094], [7.133, 1.356, 23.154], [1.884, 3.758, 21.14], [7.125, 10.162, 19.456], [0.081, 4.937, 19.518], [3.635, 6.606, 23.152], [3.74, 7.707, 19.271], [8.883, 9.008, 21.143], [5.386, 1.032, 21.336], [0.175, 0.946, 17.882], [6.113, 4.463, 17.301], [5.383, 6.282, 21.336], [10.237, 0.322, 14.756], [7.134, 10.418, 21.63], [8.926, 10.096, 17.418], [1.886, 7.753, 22.723], [5.506, 3.604, 18.974], [0.172, 6.739, 15.882], [7.127, 0.954, 17.692], [8.883, 1.031, 21.34], [2.132, 2.004, 17.849], [5.385, 2.503, 22.723], [6.956, 7.639, 19.144], [8.884, 2.504, 22.725], [5.383, 7.753, 22.726], [7.132, 6.606, 23.15], [7.235, 2.394, 19.17], [2.268, 6.934, 15.591], [8.994, 2.148, 17.413], [0.135, 1.356, 23.15], [1.885, 2.505, 22.723], [8.77, 7.456, 17.412], [0.137, 10.207, 19.434], [1.998, 8.678, 18.992], [7.132, 5.169, 21.625], [0.135, 2.387, 19.309], [0.135, 5.169, 21.624], [3.688, 0.836, 15.407], [7.193, 4.945, 19.541], [0.092, 7.717, 19.221], [8.837, 8.812, 19.007], [1.887, 6.283, 21.333], [0.108, 6.222, 17.757], [3.63, 9.046, 23.095], [8.883, 3.757, 21.141], [3.605, 0.685, 17.36], [8.838, 4.852, 17.422], [7.6, 8.948, 14.46], [6.135, 4.476, 14.668], [1.327, 4.641, 17.301], [2.002, 10.242, 14.59], [7.224, 3.652, 12.416], [1.666, 10.12, 17.043], [9.458, 8.621, 15.472], [5.499, 1.818, 13.723], [0.882, 1.663, 12.931], [7.934, 3.493, 15.691], [5.999, 5.414, 12.38], [5.288, 6.719, 14.071], [5.552, 8.681, 15.087], [1.988, 3.603, 14.949], [5.078, 1.868, 18.074], [8.073, 8.334, 12.411], [1.607, 5.894, 13.882]]}, "notes_on_the_results": {"known_limit": "Where our DFT code holds a lanthanide's 4f shell in the core, it uses pslibrary's PAW files with an added f projector. That projector was set by agreement with VASP, so a repeat in VASP isn't wholly independent. "}, "run_times": ["melt and quench of 2 cells with the learned potential PET-MAD, 64 runs (162 atoms): 2,609 to 7,715 s each on 4 vCPUs (AMD EPYC, Intel Xeon).", "r²SCAN relaxation in our DFT code, 124 runs (162 atoms): 99 to 851 s each on 16 vCPUs (AMD EPYC, Intel Xeon).", "HSE06 single point in our DFT code, 4 runs (162 atoms): 441 to 795 s each on 16 vCPUs (AMD EPYC, Intel Xeon)."]}